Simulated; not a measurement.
{"formula": "Mg8Pd2Ag", "space_group": "Cm", "property": "Bader charges", "method": {"name": "r²SCAN, with Bader's analysis of the density", "program": "our DFT code", "known_error": "In our tests on over 100 crystals, our DFT code's and VASP's mean charges of an element differed by 0.01 e in the median, and by about 0.3 e at most, in perchlorates, where our DFT code's match a calculation with all the electrons."}, "notes": ["Sites are numbered by element in the order of the structure's list, and are given only where an element's atoms differ by 0.05 e or more.", "A Bader charge is not an oxidation state: in a salt it's usually smaller, and in an alloy it also counts how the atoms share the space.", "Our own script averages the atoms' charges, and gives any maximum of the density on a bond between two like atoms of a non-metal or metalloid to those atoms.", "Electrons between the atoms, as in an electride, count as an atom's unless the density has a maximum there."], "values": {"mean_charges_e": {"Mg": 1.42, "Pd": -4.01, "Ag": -3.31}, "charges_of_unlike_sites_e": {"Mg1": 1.4, "Mg2": 1.41, "Mg3": 1.42, "Mg4": 1.43, "Mg5": 1.39, "Mg6": 1.43, "Mg7": 1.44, "Mg8": 1.41, "Pd1": -3.89, "Pd2": -4.12}, "mean_basin_volumes_Å3": {"Mg": 7.8, "Pd": 50.4, "Ag": 46.9}}, "structure": {"cell": {"a": 15.009, "b": 4.597, "c": 6.554, "beta": 111.62}, "sites": [["Mg", "2a", 0, 0, 0], ["Mg", "2a", 0.047, 0, 0.54], ["Mg", "2a", 0.2007, 0, 0.0229], ["Mg", "2a", 0.3551, 0, 0.8358], ["Mg", "2a", 0.4132, 0, 0.3426], ["Mg", "2a", 0.6272, 0, 0.2155], ["Mg", "2a", 0.6848, 0, 0.6948], ["Mg", "2a", 0.8386, 0, 0.525], ["Pd", "2a", 0.2083, 0, 0.4429], ["Pd", "2a", 0.5231, 0, 0.7761], ["Ag", "2a", 0.8345, 0, 0.0977]], "relaxed_in": "r²SCAN", "starting_structure": "a calculated one from the Alexandria database"}, "ground_state": {"method": "r²SCAN", "program": "our DFT code", "energy_above_hull_meV_per_atom": 34, "magnetic_order": "none"}, "run_times": {"this_property": ["Our DFT code, r²SCAN single point with Bader charges (11 atoms, 432 k-points): 43 s on 16 vCPUs (Intel Xeon)."]}}